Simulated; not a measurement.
{"formula": "RbTmO2", "space_group": "R-3m", "property": "shifts of the vibrations at Γ with pressure", "method": {"name": "harmonic modes at Γ, from force constants by perturbation theory in r²SCAN, in cells with 2% less and more volume, with the shape and atoms relaxed", "program": "Our DFT code, with our own scripts for the modes and their slopes", "known_error": "In our tests on 14 insulators without moments, half of 62 measured slopes, all under 10 cm⁻¹ per GPa, were met within 0.4, and nine in ten within 1.1."}, "notes": ["A Grüneisen parameter is −d ln ν/d ln V, and a slope is that times the frequency over the bulk modulus, both at zero pressure and 0 K.", "In our tests, two codes' Grüneisen parameters differed by up to 0.15 for lines above 170 cm⁻¹, and mostly by up to 0.4 for those from 90 to 150, and none under 90 was compared. For a line near 90 cm⁻¹ that pressure softens fast, they were −5.9 and −4.4.", "Polar modes are taken at their transverse frequencies.", "Our tests of these vibrations against measurement had no crystal with a partly filled 4f shell in the core.", "The remaining notes are on the crystal's structure and ground state.", "Tm is calculated as trivalent, with its 4f electrons held in the core, so their moment and levels are left out. Its PAW file is pslibrary's, regenerated with an added f projector that was set by agreement with VASP.", "Tm's empty 4f level may really lie below the conduction band, and narrow the gap.", "The gap in r²SCAN is usually too narrow, unless a real 4f level lies inside it."], "values": {"highest_mode_slope_cm-1_per_GPa": 5.1, "highest_mode_gruneisen_parameter": 0.97, "least_gruneisen_parameter_of_modes_from_50_cm-1": 0.94, "modes": [{"frequency_cm-1": 70, "symmetry": "Eu", "allowed_in": "infrared", "gruneisen_parameter": 2.6, "slope_cm-1_per_GPa": 1.9, "kinetic_energy_and_motion": "Rb 70%, Tm 29%"}, {"frequency_cm-1": 149, "symmetry": "A2u", "allowed_in": "infrared", "gruneisen_parameter": 3.2, "slope_cm-1_per_GPa": 5.1, "kinetic_energy_and_motion": "Rb 69%, Tm 20%"}, {"frequency_cm-1": 243, "symmetry": "Eu", "allowed_in": "infrared", "gruneisen_parameter": 2.34, "slope_cm-1_per_GPa": 6.0, "kinetic_energy_and_motion": "O 87%; stretches Tm–O"}, {"frequency_cm-1": 345, "symmetry": "A2u", "allowed_in": "infrared", "gruneisen_parameter": 0.94, "slope_cm-1_per_GPa": 3.4, "kinetic_energy_and_motion": "O 78%, Tm 21%"}, {"frequency_cm-1": 374, "symmetry": "Eg", "allowed_in": "Raman", "gruneisen_parameter": 1.24, "slope_cm-1_per_GPa": 4.9, "kinetic_energy_and_motion": "O 100%; stretches Tm–O"}, {"frequency_cm-1": 497, "symmetry": "A1g", "allowed_in": "Raman", "gruneisen_parameter": 0.97, "slope_cm-1_per_GPa": 5.1, "kinetic_energy_and_motion": "O 100%"}], "bulk_modulus_GPa": 94, "percent_change_of_axes_for_1_percent_of_volume": {"a": 0.29, "c": 0.41}}, "structure": {"cell": {"a": 3.413, "c": 19.455}, "sites": [["Rb", "3a", 0, 0, 0], ["Tm", "3b", 0, 0, 0.5], ["O", "6c", 0, 0, 0.2244]], "relaxed_in": "r²SCAN", "starting_structure": "a measured one from the Crystallography Open Database"}, "ground_state": {"method": "r²SCAN", "program": "our DFT code", "energy_above_hull_meV_per_atom": 0, "magnetic_order_without_4f_moments": "none"}, "notes_on_the_results": {"notes": ["A separate calculation of its harmonic spectrum, by frozen waves, found no imaginary mode at its own wavevectors."]}, "run_times": {"this_property": ["Our DFT code, r²SCAN relaxation in a fixed cell, 5 runs (4 atoms, 722 k-points): from 9 s (1 step) to 13 s (3 steps) on 4 vCPUs (AMD EPYC), summing to 54 s.", "Our DFT code, r²SCAN DFPT Γ-point phonons with their ground state, 3 runs (4 atoms, 196 k-points): 40 s to 2.0 min each on 4 vCPUs (Intel Xeon), summing to 4.2 min.", "Together these used 20 vCPU-minutes."]}}